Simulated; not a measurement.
{"formula": "RaNi3V2O8(OH)2", "space_group": "R-3m", "property": "a calculation that gave no result", "of": {"calculation": "magnetocrystalline anisotropy", "settings": {"functional": "r2SCAN", "self-consistent": false}}, "method": {"name": "magnetocrystalline anisotropy, for the crystal as relaxed in r²SCAN+U (U = 2.4 eV on Ni and 1 eV on V)", "program": "dft"}, "notes": ["The remaining notes are on the crystal's structure and ground state.", "Nearly all the compounds of Ra from which the hull is built are copies of like elements' compounds, so a missing competing phase is likelier than usual.", "In our tests on oxides of divalent Mn or Ni, the gap in r²SCAN with a U was mostly too narrow, by up to 1.8 eV.", "r²SCAN+U can choose the wrong magnetic order, or give one to a crystal that really has none."], "structure": {"cell": {"a": 5.882, "c": 21.195}, "sites": [["Ra", "3a", 0, 0, 0], ["Ni", "9d", 0.5, 0, 0.5], ["V", "6c", 0, 0, 0.4167], ["O", "6c", 0, 0, 0.2126], ["O", "6c", 0, 0, 0.3381], ["O", "18h", 0.1625, 0.8375, 0.5578], ["H", "6c", 0, 0, 0.2589]], "relaxed_in": "r²SCAN+U (U = 2.4 eV on Ni and 1 eV on V)", "starting_structure": "a guess, made by putting other elements into another crystal's structure, with its cell estimated from like compounds, by learned potentials and a fit to DFT's volumes"}, "ground_state": {"method": "r²SCAN+U", "program": "dft", "energy_above_hull_meV_per_atom": 0, "magnetic_order": "antiferromagnetic"}, "notes_on_the_results": {"notes": ["The anisotropy is not settled, since the spins' response to spin–orbit coupling comes out unstable. An unstable response may be the method's fault, or the calculated collinear order may be no minimum.", "The remaining notes are on the crystal's structure and ground state.", "The crystal's relaxation began in space group C2/m with 18 atoms in the primitive cell, and ended within 0.03 Å of the higher symmetry of space group R-3m."]}, "run_times": {"this_calculation": ["r²SCAN single point with force-theorem magnetic anisotropy, stopped by an error, 3 runs (36 atoms, 24 k-points, spin-polarised): 2.2 to 4.0 min each on 16 vCPUs (Intel Xeon), summing to 9.2 min."]}}